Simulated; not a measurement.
{"formula": "Zr4Ti2Ga3N3", "space_group": "C2/c", "property": "relaxed structure and formation energy", "method": {"name": "r²SCAN", "program": "dft", "known_error": "On compounds other than oxides and halides in our tests, it missed measured formation enthalpies by 0.06 eV per atom and volumes by 1.6% on average. Its competing phases and elements may have used any of our builds. Put on one zero, their energies agreed within 0.13 meV per atom in nine of ten, but about one magnetic run in fifty ended in another state."}, "notes": ["A learned potential took the relaxation's first steps, and DFT finished it. No distortion of lower symmetry was looked for, except any that an order of spins or orbitals brings, so the crystal may be unstable against one.", "The hull is built from a list of measured and predicted phases of these elements, in the same method. Most of those were relaxed by a learned potential and then loosely by DFT, which in a few left the potential's cell as it was.", "In our tests the cohesive energies of 22 transition metals missed by 0.4 eV per atom on average, and a compound carries its elements' errors in proportion.", "The states at the Fermi level are averaged over about 0.1 eV.", "A label such as Zr1 counts that element's sites, in the structure's order.", "Our list of phases has no other structure of this formula, so none was compared."], "values": {"formation_energy_eV_per_atom": -1.277, "energy_above_hull_meV_per_atom": 64, "cohesive_energy_eV_per_atom": 5.86, "band_gap_eV": 0.0, "states_at_fermi_level_per_eV_per_atom": 0.38, "unenhanced_sommerfeld_coefficient_mJ_per_K2_per_mol_of_atoms": 0.89, "density_g_per_cm3": 6.59, "volume_Å3_per_atom": 14.94, "magnetic_order": "none", "dimensions_of_bonding": 3, "is_polar": false, "nearest_neighbours_Å": {"Ti–N": 2.11, "Zr–N": 2.25, "Ga–Ga": 2.74}, "neighbours": {"Zr1 and Zr2": "3 N at 2.25 to 2.27 Å, 3 Ga at 2.89 Å, 4 Ti at 3.02 to 3.21 Å and 5 Zr at 3.16 to 3.21 Å", "Ti": "3 N (1 at 2.11, 1 at 2.12 and 1 at 2.13 Å), 3 Ga (2 at 2.78 and 1 at 2.80 Å), 1 Ti at 2.88 Å and 8 Zr at 3.02 to 3.21 Å", "Ga1 and Ga2": "2 Ga at 2.74 Å, 2 Ti at 2.78 to 2.80 Å and 4 Zr at 2.89 Å", "N1": "2 Ti at 2.13 Å and 4 Zr at 2.25 Å [NTi₂Zr₄ octahedron, angles 87 to 93°]", "N2": "2 Ti at 2.11 and 2.12 Å and 4 Zr (2 at 2.25 and 2 at 2.27 Å) [NTi₂Zr₄ octahedron, angles 86 to 95°]"}, "lowest_mixture_of_other_formulas": [{"formula": "ZrGa", "space_group": "I4_1/amd", "share_of_atoms": 0.417, "formation_energy_eV_per_atom": -0.724, "structure_is_from": "the Materials Project"}, {"formula": "GaTi4N3", "space_group": "P6_3/mmc", "share_of_atoms": 0.333, "formation_energy_eV_per_atom": -1.653, "structure_is_by_analogy": true}, {"formula": "ZrN", "space_group": "P6_3/mmc", "share_of_atoms": 0.25, "formation_energy_eV_per_atom": -1.953, "structure_is_from": "our own calculations"}], "energy_above_that_mixture_meV_per_atom": 64}, "structure": {"cell": {"a": 9.564, "b": 5.524, "c": 13.943, "beta": 103.27}, "sites": [["Zr", "8f", 0.1154, 0.0816, 0.0949], ["Zr", "8f", 0.217, 0.0848, 0.4051], ["Ti", "8f", 0.0572, 0.4155, 0.919], ["Ga", "4e", 0, 0.8694, 0.25], ["Ga", "8f", 0.143, 0.4402, 0.2491], ["N", "4c", 0.25, 0.25, 0], ["N", "8f", 0.081, 0.2571, 0.5]], "relaxed_in": "r²SCAN", "before_relaxation": {"source": "a calculated one from the Open Quantum Materials Database", "space_group": "C2/c", "cell": {"a": 9.575, "b": 5.536, "c": 14.027, "beta": 103.22}, "sites": [["Zr", "8f", 0.1153, 0.081, 0.0946], ["Zr", "8f", 0.2173, 0.084, 0.4054], ["Ti", "8f", 0.0572, 0.4163, 0.9189], ["Ga", "4e", 0, 0.8709, 0.25], ["Ga", "8f", 0.145, 0.4363, 0.249], ["N", "4c", 0.25, 0.25, 0], ["N", "8f", 0.0809, 0.257, 0.5]]}}, "notes_on_the_results": {"notes": ["Through its 3 N, each Zr shares edges with 2 Zr and 1 Ti, and corners with 5 Zr (Zr–N–Zr 89 to 180°) and 4 Ti. Through its 3 N, Ti shares edges with 2 Zr and 1 Ti, and corners with 8 Zr and 1 Ti (Ti–N–Ti 180°). That count leaves out Ga.", "The formation energy is relative to ω-Zr (lower in r²SCAN than its usual form), ω-Ti (lower in r²SCAN than its usual form), α-Ga and N₂ molecules.", "The ZrN in the mixture lies 16 meV per atom below a measured form, which is in space group Fm-3m (COD 1538058).", "No lower state came from starting with parallel or opposed spins."]}, "run_times": {"relaxation_and_ground_state": ["The learned potential PET-MAD, first guess at the structure, which DFT may not use (24 atoms): 14 s on 4 vCPUs (AMD EPYC).", "r²SCAN single point, 13 runs: from 7 s (24 atoms, 90 k-points, light settings) to 40 s (48 atoms, 48 k-points, spin-polarised, light settings) on 16 vCPUs, summing to 3.8 min.", "r²SCAN relaxation (24 atoms, 120 k-points, 4 steps): 29 s on 16 vCPUs (Intel Xeon).", "r²SCAN single point with band energies (24 atoms, 144 k-points, bands at 164 k-points): 21 s on 16 vCPUs (AMD EPYC).", "Together these used 75 vCPU-minutes."]}}